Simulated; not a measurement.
{"formula": "C12H12N4NiO4", "space_group": "Fddd", "property": "electric field gradients and quadrupole couplings", "method": {"name": "r²SCAN+rVV10", "program": "our DFT code", "known_error": "In our tests on 74 crystals, none a known magnet or with a U, 83 quadrupole couplings lay typically 10% from the measured ones, but small ones can be far off, and in four salts with nearly degenerate d orbitals Fe's Mössbauer splittings were mostly 1.6 to 3 times too large."}, "notes": ["The gradients are for atoms at rest. Vzz is the tensor's principal value of largest size. A coupling is the size of eQVzz/h, for the isotope's tabulated quadrupole moment Q (Stone, IAEA, INDC(NDS)-0833, 2021). A site's number counts its element's sites in the structure's order.", "The gradient at Ni is less sure than the known error says. In our repeats of gradients over 0.3 × 10²¹ V/m² that passed our other checks, our DFT code's and VASP's sizes differed by over a quarter at 17 of 48 sites of Ni and 12 of 44 of Ir, against 4% of all others.", "The gradients are those of the magnetic state, whose order, uneven filling of the orbitals or slight distortion can give a site a gradient or an asymmetry that the structure's symmetry forbids. Where it makes a site's atoms differ, the largest is given. An NQR line leaves out the hyperfine field of that order, which would split it.", "Our tests had no ²H, and no ¹⁴N in a molecule. Where water or a CH₃, NH₃ or NH₄ group turns, a measured coupling is an average, and can be far smaller.", "The remaining notes are on the crystal's structure and ground state.", "Without a U, the gap in r²SCAN+rVV10 of a compound with moments on an open d shell can be several times too narrow.", "r²SCAN+rVV10 can choose the wrong magnetic order, or give one to a crystal that really has none."], "caution": "Some of these results are doubtful; see the notes after them.", "structure": {"origin_choice": 2, "cell": {"a": 5.409, "b": 16.546, "c": 29.26}, "sites": [["Ni", "8a", 0.125, 0.125, 0.125], ["C", "16f", 0.125, 0.5782, 0.125], ["C", "16g", 0.125, 0.125, 0.2918], ["C", "32h", 0.0279, 0.0601, 0.2663], ["C", "32h", 0.034, 0.0626, 0.2194], ["O", "32h", 0.0814, 0.2935, 0.8754], ["N", "16g", 0.125, 0.125, 0.0549], ["N", "16g", 0.125, 0.125, 0.3377], ["H", "32h", 0.0339, 0.262, 0.4495], ["H", "32h", 0.0825, 0.0739, 0.3551], ["H", "32h", 0.045, 0.2573, 0.5335]], "relaxed_in": "r²SCAN+rVV10", "starting_structure": "a measured one from the Crystallography Open Database"}, "values": {"sites": {"Ni": {"Vzz_1e21_V_per_m2": -7.6, "asymmetry": 0.06, "isotope": "61Ni", "quadrupole_coupling_size_MHz": 29.8, "highest_NQR_line_MHz": 14.9}, "C1": {"Vzz_1e21_V_per_m2": 3.5, "asymmetry": 0.27}, "C2": {"Vzz_1e21_V_per_m2": 3.36, "asymmetry": 0.8}, "C3": {"Vzz_1e21_V_per_m2": 1.6, "asymmetry": 0.42}, "C4": {"Vzz_1e21_V_per_m2": 2.89, "asymmetry": 0.81}, "O": {"Vzz_1e21_V_per_m2": -10.5, "asymmetry": 0.71, "isotope": "17O", "quadrupole_coupling_size_MHz": 6.52, "highest_NQR_line_MHz": 1.81}, "N1": {"Vzz_1e21_V_per_m2": -5.36, "asymmetry": 0.33, "Vzz_axis": "along c", "isotope": "14N", "quadrupole_coupling_size_MHz": 2.65, "highest_NQR_line_MHz": 2.21}, "N2": {"Vzz_1e21_V_per_m2": -8.0, "asymmetry": 0.27, "Vzz_axis": "at 90° to the line to its nearest atom, an H", "isotope": "14N", "quadrupole_coupling_size_MHz": 3.96, "highest_NQR_line_MHz": 3.24}, "H1": {"Vzz_1e21_V_per_m2": 2.82, "asymmetry": 0.07, "isotope": "2H", "quadrupole_coupling_size_MHz": 0.195, "highest_NQR_line_MHz": 0.149}, "H2": {"Vzz_1e21_V_per_m2": 3.42, "asymmetry": 0.19, "isotope": "2H", "quadrupole_coupling_size_MHz": 0.236, "highest_NQR_line_MHz": 0.188}, "H3": {"Vzz_1e21_V_per_m2": 2.91, "asymmetry": 0.08, "isotope": "2H", "quadrupole_coupling_size_MHz": 0.201, "highest_NQR_line_MHz": 0.155}}}, "ground_state": {"method": "r²SCAN+rVV10", "program": "our DFT code", "energy_above_hull_meV_per_atom": 154, "magnetic_order": "antiferromagnetic"}, "notes_on_the_results": {"notes": ["By Löwdin's projections, N1's p orbital along the axis of Vzz holds 1.54 electrons, and the two across it 1.23 each on average; N2's p orbital along the axis of Vzz holds 1.69 electrons, and the two across it 1.28 each on average. These counts move charge from anions to cations, so they compare only between sites with like neighbours, and to about 0.03 electron. In our tests such counts followed large changes of a gradient, but not always those of about 10%.", "Where the asymmetry is near 1, Vzz's sign and axis say little."]}, "run_times": {"this_property": ["Our DFT code, r²SCAN+rVV10 single point with electric field gradients (132 atoms, 60 k-points, spin-polarised): 5.5 min on 16 vCPUs (AMD EPYC).", "Our DFT code, r²SCAN+rVV10 single point (132 atoms, 60 k-points, spin-polarised): 11 min on 16 vCPUs (AMD EPYC).", "Together these used 4.5 vCPU-hours."]}}